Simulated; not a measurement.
{"formula": "Ba2GaTiTe5", "space_group": "Cmc2_1", "property": "electric field gradients and quadrupole couplings", "method": {"name": "r²SCAN+rVV10", "program": "dft", "known_error": "In our tests on 74 crystals, none a known magnet or with a U, 83 quadrupole couplings lay typically 10% from the measured ones, but small ones can be far off, and in four salts with nearly degenerate d orbitals Fe's Mössbauer splittings were mostly 1.6 to 3 times too large."}, "notes": ["The gradients are for atoms at rest. Vzz is the tensor's principal value of largest size. A coupling is the size of eQVzz/h, for the isotope's tabulated quadrupole moment Q (Stone, IAEA, INDC(NDS)-0833, 2021). A site's number counts its element's sites in the structure's order.", "Spin–orbit coupling is left out, which can move the gradients at and beside Te. In our tests it moved some heavy elements' by next to nothing, and Bi's in Bi₂Se₃ by over half.", "The gradients are those of the magnetic state, whose order, uneven filling of the orbitals or slight distortion can give a site a gradient or an asymmetry that the structure's symmetry forbids. Where it makes a site's atoms differ, the largest is given. An NQR line leaves out the hyperfine field of that order, which would split it.", "The remaining notes are on the crystal's structure and ground state.", "Without a U, the gap in r²SCAN+rVV10 of a compound with moments on an open d shell can be several times too narrow.", "r²SCAN+rVV10 can choose the wrong magnetic order, or give one to a crystal that really has none."], "caution": "The crystal's structure or ground state is in some doubt; see the notes after the results.", "structure": {"cell": {"a": 4.405, "b": 19.767, "c": 13.873}, "sites": [["Ba", "4a", 0, 0.1243, 0], ["Ba", "4a", 0, 0.1328, 0.3787], ["Ga", "4a", 0, 0.4383, 0.2619], ["Ti", "4a", 0, 0.2089, 0.6699], ["Te", "4a", 0, 0.0535, 0.6516], ["Te", "4a", 0, 0.2964, 0.0412], ["Te", "4a", 0, 0.308, 0.3125], ["Te", "4a", 0, 0.3467, 0.6871], ["Te", "4a", 0, 0.5018, 0.4234]], "relaxed_in": "r²SCAN+rVV10", "starting_structure": "a calculated one from the Alexandria database"}, "values": {"sites": {"Ba1": {"Vzz_1e21_V_per_m2": -4.93, "asymmetry": 0.76, "isotope": "137Ba", "quadrupole_coupling_size_MHz": 28.1, "highest_NQR_line_MHz": 15.4}, "Ba2": {"Vzz_1e21_V_per_m2": -3.49, "asymmetry": 0.61, "isotope": "137Ba", "quadrupole_coupling_size_MHz": 19.9, "highest_NQR_line_MHz": 10.6}, "Ga": {"Vzz_1e21_V_per_m2": -3.8, "asymmetry": 0.6, "Vzz_axis": "towards a neighbouring Te", "isotope": "69Ga", "quadrupole_coupling_size_MHz": 15.7, "highest_NQR_line_MHz": 8.32}, "Ti": {"Vzz_1e21_V_per_m2": 5.96, "asymmetry": 0.2, "isotope": "49Ti", "quadrupole_coupling_size_MHz": 35.6, "highest_NQR_line_MHz": 7.59}, "Te1": {"Vzz_1e21_V_per_m2": 30.3, "asymmetry": 0.75}, "Te2": {"Vzz_1e21_V_per_m2": 7.88, "asymmetry": 0.55}, "Te3": {"Vzz_1e21_V_per_m2": 18.3, "asymmetry": 0.39}, "Te4": {"Vzz_1e21_V_per_m2": -5.41, "asymmetry": 0.8}, "Te5": {"Vzz_1e21_V_per_m2": 40.6, "asymmetry": 0.14}}}, "ground_state": {"method": "r²SCAN+rVV10", "program": "dft", "energy_above_hull_meV_per_atom": 36, "magnetic_order": "antiferromagnetic", "kind_of_order_is_decided_in_this_method": false}, "notes_on_the_results": {"notes": ["By Löwdin's projections, Ga's p orbital along the axis of Vzz holds 0.66 electrons, and the two across it 0.63 each on average. These counts move charge from anions to cations, so they compare only between sites with like neighbours, and to about 0.03 electron. In our tests an imbalance of under 0.2 electron followed the gradient poorly.", "The remaining notes are on the crystal's structure and ground state.", "The magnetic order is undecided, since the lowest states are too close to rank with confidence."]}, "run_times": {"this_property": ["r²SCAN+rVV10 single point with electric field gradients (36 atoms, 40 k-points, spin-polarised): 5.3 min on 16 vCPUs (AMD EPYC).", "r²SCAN+rVV10 single point (36 atoms, 40 k-points, spin-polarised): 8.2 min on 16 vCPUs (AMD EPYC).", "Together these used 3.6 vCPU-hours."]}}